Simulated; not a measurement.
{"formula": "Sr3Cu4", "space_group": "Cmcm", "property": "orbital make-up of the electronic states", "method": {"name": "r²SCAN, with Löwdin's projections of the states", "program": "our DFT code", "known_error": "In our tests on 61 crystals, our DFT code and VASP agreed within 0.05 eV on a centre and 1 point on a share nine times in ten, but another choice of orbitals often changes a share by 10 to 60% of itself, and typically moves a centre by 0.1 eV, or by 0.3 for an early metal's d and 0.7 for a metal's p."}, "notes": ["Our DFT code projects the states on free atoms' orbitals, made orthogonal by Löwdin's method, and our own script averages over energy, so counts and shares are approximate.", "A shell's centre is the mean energy of the middle 80% of its filled states, over all its element's atoms, and its marks are the means around their 10% and 90% points. Its count includes its share of the bonds, so a formally empty shell has one too.", "Energies are from the Fermi level, and states are counted down to −12 eV. A shell may have gaps between its marks, so its centre is a mean and needn't be a level. Weight in a distant band can pull a mark far out, and the centre too.", "Densities of states are of both spins, and are converged to about 5%, except beside narrow peaks and in dips. Those at the Fermi level are averaged over about 0.1 eV, so beside a steep edge they take in its tail.", "The empty d shell of Sr is projected on for the shares, and not for the counts.", "The d shell of Sr is wide enough to take in part of the neighbours' states, so its weight at the Fermi level can be too high."], "caution": "Some of these results are doubtful; see the notes after them.", "structure": {"cell": {"a": 4.395, "b": 11.135, "c": 13.849}, "sites": [["Sr", "4c", 0, 0.016, 0.25], ["Sr", "8f", 0, 0.2679, 0.6043], ["Cu", "4a", 0, 0, 0], ["Cu", "4c", 0, 0.3298, 0.25], ["Cu", "8f", 0, 0.4462, 0.0792]], "relaxed_in": "r²SCAN", "starting_structure": "a calculated one from the Alexandria database"}, "values": {"filled_shells": {"Cu 3d": {"electrons_per_atom": 9.9, "centre_eV": -2.89, "lower_mark_eV": -3.5, "upper_mark_eV": -2.2}}, "states_at_the_fermi_level_per_eV_per_atom": 0.54, "mean_states_per_eV_per_atom_in_ranges_from_the_fermi_level": {"−1.5 to 0 eV": 0.41, "−0.3 to 0 eV": 0.47, "0 to 0.3 eV": 0.5, "0 to 1.5 eV": 0.74}, "shares_at_the_fermi_level_percent": {"Sr 4d": 51, "Cu 3d": 8, "the rest": 41}, "states_at_the_fermi_level_per_eV_per_atom_of_its_element": {"Sr 4d": 0.64, "Cu 3d": 0.079}}, "ground_state": {"method": "r²SCAN", "program": "our DFT code", "energy_above_hull_meV_per_atom": 71, "magnetic_order": "none"}, "notes_on_the_results": {"notes": ["Within 1.5 eV of the Fermi level the density of states, per eV and atom and averaged over about 0.1 eV, is highest (0.99) at +1.15 eV. Within 1.5 eV of the Fermi level it is lowest (0.28) at −1.45 eV.", "The rest of the states lies in shells that aren't named, such as most elements' outer s, or in no orbital, as between the atoms. At the Fermi level it is so large that the named shells are a poor description. Most metals' empty p shells aren't projected on, so their neighbours' counts and shares take in part of that weight."]}, "run_times": {"this_property": ["Our DFT code, r²SCAN single point with density of states, 2 runs (14 atoms, 243 k-points, 1,280-point k-mesh for the density of states): 61 to 67 s each on 16 vCPUs (AMD EPYC).", "Of these, the runs added for the analysis of the shells (methods run: r²SCAN) used 18 vCPU-minutes.", "Of these, the runs added for the analysis of the Fermi level (methods run: r²SCAN) used 16 vCPU-minutes.", "A calculation may also rest on runs that weren't added for it."]}}